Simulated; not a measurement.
{"formula": "Sr2Sb2O2Se3", "space_group": "C2/m", "property": "spin–orbit splittings at the band edges", "method": {"name": "r²SCAN with spin–orbit coupling", "program": "dft", "known_error": "In our tests on 11 semiconductors with no atom heavier than tellurium, r²SCAN's split-off energies were typically 5% under the measured ones (in Carrier and Wei, arXiv:cond-mat/0403409), while its gaps are usually too narrow, and its spin splittings have had only one test against measurement (Sakano et al., arXiv:1205.3005)."}, "notes": ["The bands, and so the gap, were made self-consistent with spin–orbit coupling, with no atom moved.", "The crystal has an inversion, which with time reversal keeps every level twofold, so no band's spins are split.", "Coordinates of k are in the reciprocal axes of the conventional cell.", "The remaining notes are on the crystal's structure and ground state.", "A measured crystal that otherwise matches it is reported with a distortion to a lower symmetry, which the calculated one lacks."], "caution": "The crystal's structure or ground state is in some doubt; see the notes after the results.", "structure": {"cell": {"a": 13.394, "b": 4.036, "c": 9.561, "beta": 123.43}, "sites": [["Sr", "4i", 0.1021, 0, 0.3938], ["Sb", "4i", 0.3082, 0, 0.8553], ["O", "4i", 0.3137, 0, 0.6547], ["Se", "2a", 0, 0, 0], ["Se", "4i", 0.3686, 0, 0.2966]], "relaxed_in": "r²SCAN", "starting_structure": "a calculated one from the Alexandria database"}, "values": {"r²SCAN_gap_without_the_coupling_eV": 0.94, "r²SCAN_gap_with_the_coupling_eV": 0.88, "valence_top_at": "zone-boundary point k = (1, 0, 0)", "conduction_bottom_at": "Γ", "valence_spin_splitting_meV": 0, "valence_spin_splitting_coefficient_α_eV_Å": 0, "conduction_spin_splitting_meV": 0, "conduction_spin_splitting_coefficient_α_eV_Å": 0}, "measured": ["Measured on Sr2Sb2Se3O2 (P21/c): band gap 1.72 eV (powder, diffuse reflectance).", "Measured on Sr2Sb2Se3O2 (P21/c): optical gap 1.72 eV (at an unstated temperature, by diffuse reflectance, on a powder)."], "ground_state": {"method": "r²SCAN", "program": "dft", "energy_above_hull_meV_per_atom": 0, "magnetic_order": "none"}, "notes_on_the_results": {"notes": ["Without the coupling, neither edge is a threefold level that lies clear of the other bands, so no split-off energy is given.", "The remaining notes are on the crystal's structure and ground state.", "Without spin–orbit coupling, a narrow gap in r²SCAN of a compound of Sb, Te, Hg or Tl can be too wide as well as too narrow."]}, "run_times": {"this_property": ["r²SCAN+SOC single point with band energies (9 atoms, 81 k-points, with a search for the band edges over many further k-points): 11 s on 16 vCPUs (AMD EPYC)."]}}